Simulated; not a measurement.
{"property": "adsorption energy", "adsorbate": "BF3", "adsorbate_name": "boron trifluoride", "adsorbate_formula": "BF3", "surface": "amorphous SiO₂ with 4.1 OH per nm²", "series": ["Adsorption of compounds of B on amorphous SiO₂ with 4.1 OH per nm², changing the ligands", "Adsorption of the compounds MF3 on amorphous SiO₂ with 4.1 OH per nm², changing the central atom M", "Adsorption of BF3 on hydroxylated amorphous oxides, changing the oxide", "Adsorption of BF3 on hydroxylated SiO₂, changing its form and face", "Adsorption of BF3 on the metals, nitrides and oxides that meet in selective deposition, changing the surface", "Adsorption of BF3 on amorphous SiO₂, changing how the surface is ended"], "definition": "The energy of the slab with one adsorbate, less those of the relaxed clean slab and the free adsorbate, so that a negative one means binding. It has no zero-point, thermal or spin–orbit term.", "method": "Plane-wave PAW DFT, with a dipole correction and Gaussian smearing of 0.01 eV, extrapolated to none. r²SCAN+rVV10 relaxed the slabs at a cutoff of 570 eV with the Γ point. rev-vdW-DF2, RPBE-D3, HSE06-D3 and ωB97M-V are self-consistent single points on those structures, at 510 eV (570 for ωB97M-V). D3 is the dftd3 library's, with zero damping for RPBE and Becke–Johnson damping for HSE06. The free adsorbate is in a box, at Γ. The DFT code's cutoffs are the middle of a smooth edge, and its single points have its search for lower electronic states. The slab's runs have no spin, and that with the adsorbate was tested for a magnetic state.", "slab": "The slab was cut from a glass that the learned potential PET-MAD-S 1.6 quenched from the melt, and that r²SCAN+rVV10 relaxed to zero stress. Its lower part is held, and the cut bonds there are capped with H or OH. That potential chose which silanols to condense, and annealed the top, and r²SCAN+rVV10 then chose among several forms. Its cell has 60 O, 29 Si and 12 H, and one adsorbate on one side, which is 0.69 per nm².", "search": "The learned potential PET-MAD with D3 and another learned potential proposed poses from 208 starts and 48 further moves. DFT took a few steps in 13 trials, and went on to relax 5. The search was for the whole molecule, and didn't look for its reactions, whose products may lie much lower. Starts were put in contact, so a barrier may lie between the gas and a structure here.", "known_errors": "Against 14 measured energies of small molecules on hydroxylated silica, r²SCAN+rVV10 failed our check. It missed them by 0.51 eV on average (95% of their mean), mostly binding too strongly, and changes between like cases by 0.30 eV (326%). The other methods' errors in the energies were 83% in rev-vdW-DF2, 78% in RPBE-D3, 101% in HSE06-D3 and 93% in ωB97M-V. All but one of those cases set a powder against the best site of a small patch of glass, which has deep hollows and strained Si. They leave out additions across a Si–O bond, by a rule made after the first results. On quartz, the one crystal, r²SCAN+rVV10's error was 5%. None of those adsorbates had B or F. In 76 adsorptions of molecules on silicon and, less often, its oxide and nitride, mostly weak ones, the mean differences from our values corrected to CCSD(T) were 8% (0.05 eV) for r²SCAN+rVV10, 10% for rev-vdW-DF2, 12% for ωB97M-V, 15% for RPBE-D3 and 17% for HSE06-D3. In 70 random cases, two searches that were at least as thorough as this one differed by over 0.05 eV in five (by up to 1.2 eV, or about 50%), and in a sixth only one of them found a minimum with the molecule whole. So a lower structure is missed in a few per cent or more. In 25 cases, 1.3 to 2 times the area moved the energy by 0.02 eV on average (1%), and 0.19 at most. In 27 cases on nine crystalline faces, a slab half as thick again moved it by 0.01 eV on average (1%) and 0.08 at most, but on rutile TiO₂(110) the thickness moved it by up to 0.3 eV (12%). ", "notes": ["This is one patch of 1.5 nm² of one glass, whose sites differ from each other and from other patches'. It has strained small rings, and hollows about 5 Å deep.", "The energies here count from a higher, metastable form."], "adsorption_energy_eV": {"r²SCAN+rVV10": -0.85, "rev-vdW-DF2": -0.66, "RPBE-D3": -0.46, "HSE06-D3": -0.72, "ωB97M-V": -0.73}, "agreement": "The 5 functionals agree on the sign. They span 0.39 eV, or 46% of r²SCAN+rVV10's value.", "lower_product_from_another_start": {"about": "So in r²SCAN+rVV10 the whole adsorbate is at best metastable. The barrier to this wasn't calculated and may be high, and other products may lie lower.", "binding": "It is split into BF2 (bonded to the surface's O) and F (bonded to the surface's Si). Within the adsorbate 1 B–F bond opened. Within the slab 1 Si–O bond opened.", "energy_from_the_same_zero_eV": {"r²SCAN+rVV10": -1.48, "rev-vdW-DF2": -1.27, "RPBE-D3": -1.18, "HSE06-D3": -1.34, "ωB97M-V": -1.43}}, "log10_of_the_desorption_rate_per_s": {"about": "Only an estimate, which takes the binding energy for the barrier. Its prefactor of 1e16 per second is assumed, and could be off by two or three powers of ten. Each 0.1 eV of error in the energy is about another, and r²SCAN+rVV10 mostly binds too strongly, so the true rate is probably higher, and may lie outside the range. A reaction may come first.", "150 °C": {"r²SCAN+rVV10": 6, "range_over_the_functionals": [6, 11]}, "300 °C": {"r²SCAN+rVV10": 9, "range_over_the_functionals": [9, 12]}}, "in_r²SCAN+rVV10": {"geometry": {"about": "A bond here is a distance within 0.4 Å of the sum of two covalent radii, or 0.3 Å with H.", "binding": "Its B is bonded to 1 O of the surface. It accepts 2 hydrogen bonds.", "bonds_to_the_surface": {"adsorbate B (which had bonds to 3 F) to surface O (which had bonds to 1 H and 1 Si)": {"ang": [1.59], "bond_index_ICOBI": [0.58]}}, "hydrogen_bonds_ang": [{"surface O–H···F": 1.88}, {"surface O–H···F": 2.0}], "height_of_its_lowest_F_over_the_outermost_O_ang": 0.6, "its_most_changed_bonds_free_and_adsorbed_ang": {"B–F": [[1.311, 1.412], [1.311, 1.362], [1.311, 1.347]]}, "angles_free_and_adsorbed_deg": {"at its bonded B": [[120.0, 120.0, 120.0], [110.9, 112.0, 117.1]]}, "largest_move_in_the_slab_but_for_H_ang": {"O": 0.56}, "shortest_distance_to_its_periodic_images_ang": 9.77}, "parts_of_the_energy_eV": {"straining_the_slab": 0.51, "straining_the_adsorbate": 1.2, "joining_the_two_in_those_shapes": -2.56}, "rVV10's_term_within_the_whole_eV": -0.15, "bader_charges_e": {"net_on_the_adsorbate's_atoms": -0.06, "at_its_closest_bonds_before_and_after": {"adsorbate B (which had bonds to 3 F)": [2.51, 2.51], "surface O (which had bonds to 1 H and 1 Si)": [-1.49, -1.53]}}, "dipole_of_the_free_adsorbate_debye": 0.0, "shift_of_the_vacuum_level_on_adsorption_eV": 0.56, "vibrations": {"about": "Harmonic and unscaled. The slab is fixed but for atoms bonded to the adsorbate (unless 6.5 or more times as heavy as their partner), so some modes are partly the slab's. The zero-point change is with all of it fixed. The adsorbed list has only modes with over 12% of their kinetic energy on the adsorbate. Modes against the surface are rough, and those under 100 cm⁻¹ aren't listed.", "free_per_cm": [1465, 1461, 886, 684, 477, 476], "adsorbed_per_cm": [1292, 1115, 859, 739, 646, 515, 479, 400, 272, 233, 155, 113], "change_of_zero_point_energy_on_adsorption_eV": 0.03}, "other_relaxed_structures": [{"binding": "No atom of it is within bonding distance of the surface, and it has no ordinary hydrogen bond.", "energy_from_the_same_zero_eV": -0.44}], "structure": {"about": "In Å, from the slab's nearest atom, with z along the outward normal.", "cell_ang": [[12.048, 0.0, 0.0], [-0.184, 12.041, 0.0], [0.0, 0.0, 28.0]], "adsorbate": ["B 1.04 -0.07 1.20", "F 2.29 0.18 0.60", "F 0.97 -1.32 1.72", "F 0.68 0.96 2.02"], "nearest_atoms_of_the_slab": ["O 0.00 0.00 0.00", "H 3.26 1.71 0.10", "H 3.47 -1.42 0.37", "H -0.03 1.00 -0.27", "H 0.16 2.62 0.64", "O 0.18 2.42 -0.30", "O 3.64 -2.16 -0.24", "O 3.90 2.41 -0.09", "Si -0.15 -1.06 -1.26", "O 1.15 -2.03 -1.25", "Si 2.74 -2.24 -1.56", "O 3.07 -1.06 -2.62", "O -1.40 -2.05 -1.07"]}}, "orbital_levels_from_the_vacuum_eV": {"about": "A thin slab's edges differ from a thick crystal's, and may be those of either face. An empty level within 1.2 eV of the vacuum is left out.", "r²SCAN+rVV10": {"clean_slab_over_the_whole_zone": {"highest_filled": -8.15, "lowest_empty": -1.94}, "free_adsorbate": {"highest_filled": -10.54}, "with_the_adsorbate_on_the_mesh": {"highest_filled": -8.82, "lowest_empty": -2.43, "shares_of_those_on_the_adsorbate": [0.0, 0.01]}}, "HSE06": {"clean_slab_over_the_whole_zone": {"highest_filled": -9.09, "lowest_empty": -1.75}, "free_adsorbate": {"highest_filled": -11.84}, "with_the_adsorbate_on_the_mesh": {"highest_filled": -9.76, "lowest_empty": -2.22, "shares_of_those_on_the_adsorbate": [0.0, 0.01]}}}, "runs_below": "They are those on the slab with its adsorbate, and any that ran out of memory. The references' had like inputs, and are left out with their warnings. The first steps were stopped after six on purpose, which the DFT code can call a failure.", "run_times": ["relaxations with a learned potential, and not DFT (105 atoms): 26 s on one shared H100.", "search for poses with the learned potential PET-MAD-S 1.6.0 and D3 (105 atoms): 1,586 s on 16 vCPUs (AMD EPYC).", "r²SCAN+rVV10 first steps from several poses in the DFT code, 4 runs (105 atoms): 142 to 417 s each on 8 vCPUs (AMD EPYC, Intel Xeon).", "r²SCAN+rVV10 relaxation, 4 runs (105 atoms): 92 to 250 s each on 8 vCPUs (AMD EPYC, Intel Xeon).", "r²SCAN+rVV10 forces at displaced structures, for vibrations, in the DFT code (105 atoms): 978 s on 8 vCPUs (AMD EPYC).", "r²SCAN+rVV10 single point, 4 runs (105 atoms): 96 to 225 s each on 8 vCPUs (AMD EPYC).", "rev-vdW-DF2 and RPBE single points, 2 runs (105 atoms): 48 to 58 s each on 8 vCPUs (AMD EPYC, Intel Xeon).", "HSE06 single point, 2 runs (105 atoms): 11 to 12 s each on one H200.", "ωB97M-V single point, 2 runs (105 atoms): 16 to 25 s each on one H200."]}